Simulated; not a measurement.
{"material": "amorphous SiO₂/largely crystalline HfO₂ with an oxide layer of 75% Al and 25% Ce", "family": "dipole layers between amorphous silica and largely crystalline hafnia", "design": {"dopant": "Al", "codopant": "Ce", "share": 25}, "added_cations_1e14_per_cm2": {"Al": 5.44, "Ce": 1.81}, "method": "Learned potentials made this structure. NEP89 quenched the two films, and PET-MAD relaxed them, and then, with every mass set to 25 u, melted the middle of the stack at 5000 K, held it at 3200 K for 4.5 ps, cooled it to 1400 K in 9 ps and then to 100 K, and relaxed it. r²SCAN at 500 eV (PAW, Γ point, dipole correction) then relaxed it for up to 12 steps, towards 0.12 eV/Å. Atoms tagged 0 stayed where the potentials put them, and those tagged 2 moved as one body. The undoped stacks' and crystalline oxides' values were calculated beforehand in the DFT code, with the same PAW files. A threshold shift is the vacuum step of a blank, which is the same stack with a layer of HfO₂, less this stack's.", "check_against_measurements": "This method missed its check: for six elements, differences between mean shifts were 0.32 V off, where 0.25 was allowed and predicting no change gives 0.44. That supports a large change's direction, and not its size. The other quantities are unchecked. Measured with Al alone, in other stacks: +40 mV for each 10¹⁴/cm² (Suarez-Segovia et al., IEEE Electron Device Letters), and +0.12 V for 0.56 nm of its oxide (Zheng et al., IEEE Transactions on Electron Devices, 2022). No measured shift was compared for Ce.", "limits": "There is no silicon channel, gate metal or fixed charge, and the layer was put at the interface by hand. The potentials have no explicit long-range electrostatics. PET-MAD's energies favour large dipoles more than r²SCAN's do, so it probably exaggerates differences between layers. The slab's free faces can set its gap. The melt's height is fixed by an assumed volume for each oxide, which the added thickness mostly repeats.", "note": "This is one small glass. Its step scatters from glass to glass by 0.6 to 1.2 V, depending on the layer, so only the mean of many is a prediction. A state's shares are as the DFT code divides it among the atoms, and another division would give other shares.", "zero_of_the_shifts": "The blank only adds HfO₂ to HfO₂, which should shift nothing, yet its vacuum step lies 0.26 ± 0.05 V from that of the stack with no layer, for an unknown cause. So the zero of these shifts is unsure by about that much, and those from the blank were mostly more negative than the measured ones. This layer's mean shift is negative from the blank and positive from the stack with no layer, so the calculation doesn't show which way it moves a threshold.", "threshold_shift_of_all_cells_V": {"mean": -0.021, "standard_error": 0.073, "cells": 122, "mean_from_the_stack_with_no_layer": 0.248}, "r2SCAN": {"vacuum_step_hafnia_less_silica_eV": -1.522, "slab_gap_eV": 1.845, "highest_filled_state_shares": {"Si": 0.0, "O": 0.95, "Hf": 0.05, "Ce": 0.0, "Al": 0.0}, "lowest_empty_state_shares": {"Si": 0.0, "O": 0.04, "Hf": 0.0, "Ce": 0.96, "Al": 0.0}, "threshold_shift_V": -0.006, "largest_force_left_eV_per_angstrom": 1.396, "dopants": {"Al": {"effective_coordination_number": 4.44, "oxygen_bond_angstrom": 1.826, "share_of_its_oxygens_on_Si": 0.35, "share_of_its_oxygens_on_Hf": 0.65}, "Ce": {"effective_coordination_number": 3.58, "oxygen_bond_angstrom": 2.131, "share_of_its_oxygens_on_Si": 0.5, "share_of_its_oxygens_on_Hf": 0.5}}, "Si_O_Si_bridges": 43, "oxygens_on_one_Si": 10, "O_O_bonds": 0}, "structure_from_the_learned_potentials": {"cell_angstrom": [10.5, 10.5, 29.0], "elements": "Si O O O O O O O O O Si O Si O O Si Si Si O O O O Si O O O O O Si O O Si O O O Si Si O O O O O O O O Si O Si O O Si Si Si O Si Si Si Si O O Si O O Si O O O Si O O Si O O O Hf Hf Hf O O Hf Hf O O O O Hf O O O Hf O O Hf O O O Hf O O Hf Hf Hf O Hf O O O O Hf O Hf O O O Hf Hf O O O O Hf O Hf O Hf O O O O Hf O O O O O O O Hf O O O O Hf Hf Ce O Al O O Al O O O O O Al O O Ce Al O O Al O Al", "tags": "101111111000101100001001001001001111110001001000101111111000110011000111211211111111222211121212121221211221222221112122212122121222112111211222111111111111111111111", "positions_angstrom": [[6.702, 4.381, 11.844], [1.604, 3.578, 8.883], [9.102, 1.535, 9.924], [10.186, 3.79, 10.637], [7.534, 5.717, 12.204], [8.086, 9.711, 10.086], [7.084, 0.477, 12.261], [5.562, 4.74, 10.741], [5.566, 9.389, 10.827], [5.848, 6.997, 9.245], [1.526, 3.075, 7.349], [8.261, 9.441, 5.618], [6.182, 0.893, 13.539], [1.726, 1.472, 7.284], [9.864, 6.82, 12.099], [0.416, 8.054, 12.179], [8.939, 3.014, 6.264], [4.393, 4.19, 7.291], [9.164, 0.213, 7.741], [5.529, 4.785, 6.233], [3.95, 0.958, 10.674], [5.599, 0.946, 6.447], [9.341, 0.075, 6.124], [7.627, 3.329, 11.039], [7.541, 5.536, 7.803], [2.897, 3.779, 6.686], [5.532, 10.009, 14.008], [0.413, 10.182, 5.862], [8.28, 0.438, 9.062], [1.894, 7.466, 12.506], [4.138, 5.215, 8.524], [7.196, 8.347, 6.25], [1.73, 5.296, 11.029], [7.629, 8.303, 12.12], [1.398, 0.588, 10.239], [9.092, 2.673, 11.063], [1.521, 9.536, 9.753], [6.291, 3.858, 13.275], [1.435, 9.415, 8.102], [3.192, 10.084, 6.214], [8.231, 4.339, 5.561], [6.418, 2.298, 19.86], [5.116, 2.912, 7.987], [6.744, 0.899, 8.777], [8.39, 6.813, 9.977], [7.1, 5.345, 6.243], [7.702, 2.66, 7.288], [7.386, 6.855, 8.746], [3.004, 9.065, 10.211], [7.171, 6.848, 5.563], [1.282, 3.874, 10.441], [4.834, 5.871, 9.842], [2.463, 1.25, 11.294], [4.864, 1.862, 13.531], [4.314, 10.002, 10.035], [8.348, 6.929, 11.592], [7.076, 9.605, 11.343], [1.708, 10.411, 6.845], [7.702, 8.119, 7.78], [9.097, 1.572, 5.473], [5.0, 8.799, 14.915], [3.437, 5.5, 13.197], [4.488, 10.1, 8.443], [6.295, 1.896, 7.585], [0.464, 8.713, 10.668], [2.379, 0.64, 12.794], [5.653, 8.899, 6.268], [4.717, 10.113, 6.834], [10.487, 3.394, 6.775], [2.101, 2.815, 11.362], [2.74, 6.195, 11.927], [3.841, 6.648, 10.829], [4.747, 5.814, 23.527], [1.538, 5.778, 19.912], [5.014, 5.6, 17.385], [6.186, 9.317, 22.0], [10.416, 2.136, 18.088], [8.23, 9.731, 15.625], [8.668, 8.508, 18.061], [4.895, 8.895, 18.376], [2.332, 7.605, 19.41], [4.649, 2.252, 16.061], [5.279, 4.762, 15.452], [6.426, 5.824, 19.942], [2.305, 5.816, 23.476], [0.935, 2.316, 21.995], [9.998, 9.316, 23.527], [5.071, 0.567, 21.709], [1.486, 2.332, 15.001], [5.086, 2.292, 18.07], [0.716, 4.012, 17.856], [10.32, 7.566, 21.712], [2.067, 7.84, 16.088], [5.072, 7.565, 21.714], [5.386, 7.422, 14.224], [10.321, 4.067, 21.711], [0.035, 9.429, 18.063], [2.305, 2.316, 23.468], [3.582, 2.279, 19.504], [8.852, 4.064, 23.104], [6.189, 2.316, 22.005], [7.571, 4.21, 19.374], [9.998, 5.815, 23.527], [7.644, 7.394, 19.402], [3.663, 9.241, 19.98], [5.071, 4.064, 21.713], [2.347, 0.563, 21.513], [9.261, 4.432, 15.714], [0.936, 5.816, 22.001], [2.305, 9.319, 23.474], [3.599, 4.063, 23.101], [7.556, 2.318, 23.483], [7.599, 4.061, 21.52], [9.413, 1.696, 16.32], [2.215, 3.952, 19.328], [10.051, 5.857, 16.843], [7.599, 0.571, 21.52], [1.093, 2.279, 19.864], [7.598, 7.565, 21.519], [4.746, 9.315, 23.524], [3.599, 0.564, 23.099], [6.364, 4.027, 17.808], [6.186, 5.814, 22.003], [6.968, 1.1, 17.703], [3.6, 7.564, 23.102], [7.556, 9.319, 23.474], [6.422, 9.069, 19.724], [2.349, 4.067, 21.515], [1.06, 9.298, 19.838], [8.85, 7.565, 23.103], [10.0, 2.314, 23.524], [10.32, 0.565, 21.709], [8.86, 7.303, 15.762], [0.936, 6.298, 15.545], [4.747, 2.313, 23.527], [0.469, 9.23, 16.033], [8.86, 2.705, 19.237], [2.69, 0.459, 19.402], [7.556, 5.817, 23.476], [2.779, 8.799, 17.705], [3.766, 4.23, 18.07], [2.348, 7.565, 21.518], [0.936, 9.316, 21.999], [8.852, 0.565, 23.104], [3.036, 1.025, 14.751], [7.04, 1.678, 14.753], [9.63, 8.772, 14.964], [3.7, 6.574, 16.069], [0.761, 7.374, 17.921], [7.81, 1.167, 19.36], [6.529, 7.144, 17.658], [9.492, 2.243, 12.586], [5.778, 9.008, 16.36], [9.339, 0.363, 18.838], [10.356, 8.95, 13.4], [4.437, 5.987, 14.506], [8.794, 5.727, 18.711], [1.306, 0.646, 17.85], [10.01, 2.988, 14.496], [7.55, 8.274, 16.575], [4.134, 6.927, 18.751], [3.391, 9.132, 15.061], [5.586, 3.143, 14.723], [4.36, 0.363, 18.127], [7.843, 0.882, 16.185]]}, "structure_after_r2SCAN": {"cell_angstrom": [10.5, 10.5, 29.0], "elements": "Si O O O O O O O O O Si O Si O O Si Si Si O O O O Si O O O O O Si O O Si O O O Si Si O O O O O O O O Si O Si O O Si Si Si O Si Si Si Si O O Si O O Si O O O Si O O Si O O O Hf Hf Hf O O Hf Hf O O O O Hf O O O Hf O O Hf O O O Hf O O Hf Hf Hf O Hf O O O O Hf O Hf O O O Hf Hf O O O O Hf O Hf O Hf O O O O Hf O O O O O O O Hf O O O O Hf Hf Ce O Al O O Al O O O O O Al O O Ce Al O O Al O Al", "tags": "101111111000101100001001001001001111110001001000101111111000110011000111211211111111222211121212121221211221222221112122212122121222112111211222111111111111111111111", "positions_angstrom": [[6.601, 4.278, 11.816], [1.604, 3.578, 8.883], [9.055, 1.468, 10.032], [10.12, 3.676, 10.671], [7.576, 5.495, 12.237], [8.117, 9.596, 9.958], [7.224, 0.211, 12.169], [5.751, 4.652, 10.49], [5.586, 9.292, 10.766], [5.848, 6.997, 9.245], [1.526, 3.075, 7.349], [8.261, 9.441, 5.618], [6.234, 0.516, 13.38], [1.726, 1.472, 7.284], [9.882, 6.626, 12.067], [0.429, 7.869, 11.996], [8.939, 3.014, 6.264], [4.393, 4.19, 7.291], [9.164, 0.213, 7.741], [5.529, 4.785, 6.233], [3.896, 0.85, 10.647], [5.599, 0.946, 6.447], [9.341, 0.075, 6.124], [7.557, 3.038, 11.428], [7.541, 5.536, 7.803], [2.897, 3.779, 6.686], [5.571, 9.616, 13.792], [0.413, 10.182, 5.862], [8.28, 0.438, 9.062], [1.879, 7.305, 12.463], [4.138, 5.215, 8.524], [7.196, 8.347, 6.25], [1.709, 5.165, 11.008], [7.622, 8.096, 12.018], [1.331, 0.377, 10.314], [9.1, 2.552, 11.242], [1.541, 9.382, 9.719], [5.637, 4.037, 13.114], [1.435, 9.415, 8.102], [3.192, 10.084, 6.214], [8.231, 4.339, 5.561], [6.61, 1.641, 19.538], [5.116, 2.912, 7.987], [6.744, 0.899, 8.777], [8.39, 6.661, 9.964], [7.1, 5.345, 6.243], [7.702, 2.66, 7.288], [7.386, 6.855, 8.746], [3.034, 8.922, 10.168], [7.171, 6.848, 5.563], [1.214, 3.752, 10.438], [4.876, 5.829, 9.812], [2.417, 1.096, 11.294], [4.964, 1.506, 13.287], [4.311, 9.909, 10.016], [8.358, 6.711, 11.576], [7.13, 9.4, 11.207], [1.708, 10.411, 6.845], [7.702, 8.119, 7.78], [9.097, 1.572, 5.473], [5.09, 8.264, 14.558], [3.27, 5.258, 13.246], [4.488, 10.1, 8.443], [6.295, 1.896, 7.585], [0.508, 8.389, 10.457], [2.419, 0.422, 12.767], [5.653, 8.899, 6.268], [4.717, 10.113, 6.834], [10.487, 3.394, 6.775], [2.021, 2.656, 11.336], [2.73, 6.001, 11.939], [3.924, 6.46, 10.939], [4.917, 5.157, 23.167], [1.692, 5.118, 19.548], [5.264, 5.022, 17.23], [6.356, 8.66, 21.64], [10.616, 1.486, 17.758], [8.362, 9.408, 15.377], [8.949, 7.669, 17.527], [5.009, 8.324, 18.018], [2.477, 6.945, 19.052], [4.711, 1.749, 15.82], [5.551, 4.228, 15.413], [6.596, 5.202, 19.532], [2.476, 5.159, 23.116], [1.106, 1.659, 21.635], [10.168, 8.659, 23.167], [5.241, -0.09, 21.349], [1.767, 1.898, 14.933], [5.265, 1.7, 17.815], [1.102, 3.182, 17.472], [10.49, 6.909, 21.352], [2.249, 7.059, 15.685], [5.242, 6.908, 21.354], [5.55, 6.905, 13.888], [10.492, 3.41, 21.351], [0.281, 8.791, 17.662], [2.476, 1.66, 23.108], [3.784, 1.626, 19.238], [9.022, 3.408, 22.744], [6.359, 1.659, 21.645], [7.846, 3.572, 19.039], [10.168, 5.158, 23.167], [7.797, 6.781, 19.036], [3.804, 8.646, 19.604], [5.242, 3.408, 21.353], [2.517, -0.093, 21.153], [9.265, 4.115, 15.665], [1.107, 5.16, 21.641], [2.476, 8.663, 23.114], [3.769, 3.407, 22.741], [7.727, 1.662, 23.123], [7.77, 3.404, 21.16], [9.594, 1.384, 15.997], [2.411, 3.29, 18.993], [9.861, 5.771, 16.497], [7.769, -0.086, 21.16], [1.293, 1.566, 19.532], [7.768, 6.909, 21.159], [4.917, 8.658, 23.164], [3.77, -0.093, 22.739], [6.59, 3.382, 17.551], [6.356, 5.158, 21.643], [7.124, 0.554, 17.367], [3.771, 6.907, 22.742], [7.726, 8.662, 23.114], [6.626, 8.485, 19.317], [2.519, 3.41, 21.154], [1.214, 8.643, 19.472], [9.021, 6.908, 22.743], [10.17, 1.658, 23.164], [10.49, -0.092, 21.349], [8.786, 6.969, 15.128], [0.852, 5.581, 15.211], [4.917, 1.656, 23.167], [0.585, 8.491, 15.633], [9.069, 2.009, 18.939], [2.831, -0.142, 19.06], [7.727, 5.16, 23.116], [2.878, 8.12, 17.302], [4.037, 3.624, 17.888], [2.519, 6.908, 21.158], [1.106, 8.659, 21.639], [9.022, -0.092, 22.743], [3.178, 0.476, 14.708], [7.058, 1.401, 14.552], [9.68, 8.484, 14.578], [3.929, 5.956, 15.804], [0.938, 6.704, 17.538], [7.986, 0.501, 19.002], [6.708, 6.632, 17.279], [9.643, 2.234, 12.727], [5.872, 8.486, 16.002], [9.458, -0.381, 18.403], [10.33, 8.923, 13.042], [4.814, 5.323, 14.179], [8.99, 5.146, 18.417], [1.49, -0.009, 17.43], [10.539, 3.047, 14.569], [7.607, 7.876, 16.157], [4.316, 6.376, 18.481], [3.482, 8.504, 14.718], [5.626, 2.702, 14.52], [4.446, -0.229, 17.709], [8.033, 0.589, 15.858]]}, "run_times": ["melt and quench of 2 cells with the learned potential PET-MAD, 64 runs (165 atoms): 2,062 to 5,563 s each on 4 vCPUs (AMD EPYC, Intel Xeon).", "r²SCAN relaxation, 128 runs (165 atoms): 349 to 7,947 s each on 16 vCPUs (AMD EPYC, Intel Xeon).", "HSE06 single point, 4 runs (165 atoms): 695 to 924 s each on 16 vCPUs (AMD EPYC)."]}